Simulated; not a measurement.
{"formula": "HfFe4Zn8", "space_group": "I4/mmm", "property": "altermagnetism and spin splitting", "method": {"name": "r²SCAN", "program": "The DFT code and BoltzTraP2 26.3.1", "known_error": "Its classing of a given order agreed with a second analysis for all 137 antiferromagnets in our tests, and r²SCAN overstated the largest splitting by 40% in the one metal that we set against photoemission (Yang et al., arXiv:2405.12575)."}, "notes": ["The remaining notes are on the crystal's structure and ground state.", "r²SCAN puts the magnetic metals Cr, Fe and Co too low in energy beside many of their compounds, so one that has been made can seem unstable, most of all where that element is among its competing phases.", "r²SCAN can give a metal moments that are too large, or that the real one lacks, and can choose the wrong order."], "structure": {"cell": {"a": 8.526, "c": 5.008}, "sites": [["Hf", "2a", 0, 0, 0], ["Fe", "8f", 0.25, 0.25, 0.25], ["Zn", "8i", 0.3394, 0, 0], ["Zn", "8j", 0.2827, 0.5, 0]], "relaxed_in": "r²SCAN", "starting_structure": "a guess, made by putting other elements into a known structure and scaling its cell"}, "values": {"is_altermagnet": true, "largest_spin_moment_within_a_sphere_μB": 2.65, "wave_type": "d", "mean_splitting_in_the_top_1_eV_of_filled_states_eV": 0.116, "mean_splitting_in_the_bottom_1_eV_of_empty_states_eV": 0.094, "largest_splitting_in_those_filled_states_eV": 0.556, "largest_spin_polarisation_of_a_current_percent": null, "is_clearly_below_other_sorts_of_order": null, "best_other_order_less_best_altermagnet_meV_per_magnetic_atom": 4.1}, "ground_state": {"method": "r²SCAN", "program": "dft", "energy_above_hull_meV_per_atom": 93, "magnetic_order": "antiferromagnetic"}, "notes_on_the_results": {"notes": ["In the calculated order, spins are parallel out to 2.50 Å, and opposed in all of the Fe–Fe pairs at 4.26 Å and in all at 4.94 Å. The real crystal's pattern can be another.", "It is an altermagnet, of d-wave type. No translation or inversion takes one spin's atoms to the other's, but a fourfold rotation does. So the two spins' bands are split, with a sign that changes across two surfaces through Γ. Of the orders that were searched, the best that isn't an altermagnet lies 4.1 meV per Fe higher. That compares the best order of each sort on the structure and k-points of the search's rougher runs, and so leaves out what each gains by relaxing. An order that alternates from cell to cell is no altermagnet. For each of the 3 distinct ways to double the cell, the one that is most like this order was also run, with no atom moved from this order's own relaxed structure. The lowest of those, which alternates across the (100) planes, lies 8.7 meV per Fe higher. The energy that is given for the best other order counts the lowest of the doubled cells too.", "The splittings leave out spin–orbit coupling, and are between each band and the same band of the other spin at its k-point. A mean splitting is over a mesh of 1,009 k-points that is skewed to keep off the planes where symmetry allows no splitting. The largest splitting found in the top 1 eV of the filled states is 0.56 eV, between −0.93 and −0.38 eV from the Fermi level, at a point near k = (0.56, 0.44, 0.07). Bands are paired in order of energy, which understates a splitting where they cross. By BoltzTraP2, at 300 K and with one relaxation time for both spins, a current is polarised by 0% at most, which is less than the k-mesh resolves. Here k is in the reciprocal axes of the conventional cell."]}, "run_times": {"this_property": ["r²SCAN single point with band energies (13 atoms, 500 k-points, bands at 504 k-points, spin-polarised): 65 s on 16 vCPUs (Intel Xeon).", "BoltzTraP2, band interpolation and Boltzmann transport for one spin (13 atoms, 7 bands, 200 irreducible k-points): 2 s on 16 vCPUs (Intel Xeon).", "r²SCAN single point, 4 runs (spin-polarised): from 13 s (13 atoms, 256 k-points) to 2.5 min (26 atoms, 128 k-points) on 16 vCPUs (Intel Xeon), summing to 5.2 min.", "Together these used 1.7 vCPU-hours."]}}